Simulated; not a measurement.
{"formula": "Na3AlH6", "space_group": "P2_1/c", "property": "Seebeck coefficient against doping and temperature", "of": {"carriers": "electrons"}, "method": {"name": "Boltzmann equation at a constant relaxation time, on r²SCAN's bands with spin–orbit coupling", "program": "The DFT code and BoltzTraP2 26.3.1", "known_error": "In our only tests with gaps over 1 eV in r²SCAN, on three oxides and TiCoSb, whose gaps reach 2.2 eV, it fell short of all 14 measured coefficients, typically by a third."}, "notes": ["BoltzTraP2 interpolated the bands from 166 k-points that symmetry leaves distinct, and misses further points near the edges by about 1 meV.", "Each mass is that of one parabolic band with as many electrons and the same conductivity or Seebeck coefficient.", "The values without an axis are for grains of all orientations side by side. In so low a symmetry the axes are the conductivity's principal ones, which are found anew at each doping and temperature.", "While one sign of carrier conducts, the coefficient depends on how the relaxation time changes with energy, and not on its length. The second set of values has scattering in proportion to the density of states, which in doped crystals missed measurements by more, nearly always falling short, and sometimes had the wrong sign.", "Doping only moves the Fermi level in the static crystal's bands, which is crude at 10²¹ per cm³. Phonon drag and polarons are left out, and whether the crystal can be so doped or so heated isn't calculated.", "The remaining notes are on the crystal's structure and ground state.", "The gap in r²SCAN is typically 20 to 30% too narrow, by our tests."], "caution": "Some of these results are doubtful; see the notes after them.", "values": {"net_doping_per_cm3": [1e+18, 1e+19, 1e+20, 1e+21], "seebeck_coefficient_microvolt_per_K": {"300 K": [-388, -199, -62, null], "600 K": [-479, -284, -116, null], "900 K": [-537, -341, -163, null]}, "seebeck_coefficient_with_scattering_by_density_of_states_microvolt_per_K": {"300 K": [-337, -155, -36, null], "600 K": [-427, -234, -72, null], "900 K": [-477, -282, -103, null]}, "seebeck_coefficient_by_axis_microvolt_per_K": {"best conducting": {"300 K": [-389, -200, -63, null], "600 K": [-481, -286, -118, null], "900 K": [-541, -344, -167, null]}, "second": {"300 K": [-388, -199, -62, null], "600 K": [-479, -284, -115, null], "900 K": [-538, -341, -164, null]}, "third": {"300 K": [-388, -198, -61, null], "600 K": [-478, -283, -113, null], "900 K": [-533, -337, -157, null]}}, "conductivity_over_relaxation_time_1e18_per_ohm_m_s": {"300 K": [0.062, 0.62, 5.7, null], "600 K": [0.059, 0.59, 5.5, null], "900 K": [0.056, 0.55, 5.2, null]}, "conductivity_over_relaxation_time_by_axis_1e18_per_ohm_m_s": {"best conducting": {"300 K": [0.069, 0.69, 6.4, null], "600 K": [0.067, 0.66, 6.3, null], "900 K": [0.063, 0.63, 6.0, null]}, "second": {"300 K": [0.062, 0.61, 5.6, null], "600 K": [0.059, 0.58, 5.4, null], "900 K": [0.055, 0.55, 5.2, null]}, "third": {"300 K": [0.056, 0.55, 5.0, null], "600 K": [0.052, 0.52, 4.8, null], "900 K": [0.049, 0.48, 4.5, null]}}, "fermi_level_above_the_conduction_band_bottom_eV": {"300 K": [-0.05, 0.02, 0.17, null], "600 K": [-0.16, -0.03, 0.15, null], "900 K": [-0.29, -0.11, 0.12, null]}, "conductivity_mass_in_electron_masses": {"300 K": [0.45, 0.46, 0.5, null], "600 K": [0.48, 0.48, 0.51, null], "900 K": [0.51, 0.51, 0.54, null]}, "seebeck_mass_in_electron_masses": {"300 K": [0.44, 0.44, 0.45, null], "600 K": [0.45, 0.45, 0.46, null], "900 K": [0.47, 0.47, 0.5, null]}, "highest_power_factor_over_relaxation_time_1e10_W_per_m_K2_s": {"300 K": 2.7, "600 K": 11, "900 K": 27}, "doping_at_that_power_factor_per_cm3": {"300 K": 3e+19, "600 K": 7e+20, "900 K": 9e+20}, "seebeck_coefficient_at_that_power_factor_microvolt_per_K": {"300 K": -131, "600 K": -61, "900 K": -91}, "with_a_coefficient_of_at_least_100_microvolt_per_K": {"highest_power_factor_over_relaxation_time_1e10_W_per_m_K2_s": {"600 K": 7.4, "900 K": 17}, "doping_at_that_power_factor_per_cm3": {"600 K": 7e+19, "900 K": 4e+20}, "seebeck_coefficient_at_that_power_factor_microvolt_per_K": {"600 K": -134, "900 K": -101}}, "gap_of_these_bands_eV": 3.54}, "structure": {"cell": {"a": 5.312, "b": 5.503, "c": 9.297, "beta": 124.8}, "sites": [["Na", "2a", 0, 0, 0], ["Na", "4e", 0.2581, 0.0482, 0.7474], ["Al", "2d", 0.5, 0, 0.5], ["H", "4e", 0.1841, 0.045, 0.283], ["H", "4e", 0.2732, 0.6699, 0.0443], ["H", "4e", 0.3994, 0.2327, 0.0612]], "relaxed_in": "r²SCAN", "starting_structure": "a measured one, of the deuterated compound, from the Crystallography Open Database"}, "ground_state": {"method": "r²SCAN", "program": "dft", "energy_above_hull_meV_per_atom": 0, "magnetic_order": "none"}, "notes_on_the_results": {"notes": ["The bands have a gap of 3.54 eV, against a gap of 3.54 eV without spin–orbit coupling.", "Within 0.3 eV of their bottom, the conduction bands have minima at Γ (one valley).", "A null Seebeck coefficient at one doping is where the Fermi level would lie over 0.5 eV beyond the gap, which wasn't calculated.", "The highest power factor is sought among the dopings of 10¹⁷ to 10²¹ per cm³ that give the coefficient the carriers' own sign, and leave the Fermi level within 0.5 eV of the gap. At 600 and 900 K it is still rising at one of those limits. At 600 and 900 K its coefficient is under 100 μV/K in size, so the carriers' own conduction of heat would leave a poor thermoelectric."]}, "run_times": {"this_property": ["r²SCAN+SOC single point with band energies, 3 runs (20 atoms, 36 k-points): from 8 s (bands at 41 k-points) to 16 s (bands at 90 k-points) on 16 vCPUs (AMD EPYC), summing to 37 s.", "BoltzTraP2, band interpolation and Boltzmann transport (20 atoms, 6 bands, 166 irreducible k-points): 5 s on 4 vCPUs (AMD EPYC).", "BoltzTraP2, band interpolation and search for valleys (20 atoms, 6 bands, 166 irreducible k-points): 3 s on 4 vCPUs (AMD EPYC).", "Together these used 10 vCPU-minutes."]}}